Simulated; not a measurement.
{"film": "amorphous In–Ga–Zn oxide (In:Ga:Zn = 5:1:3)", "defect": "one added H", "method": "Plane-wave PAW DFT in VASP 6.6.1, with the potentials In_d, Ga_d_GW, Zn, O and H, at 450 eV, in a periodic amorphous cell of about 72 metal atoms, made self-consistent at the one k-point (¼, ¼, ¼). Each run begins with a rough one in PBEsol, which in a charged cell gives a BRMIX warning, as it starts from neutral atoms. Every run is a single point at a structure that r²SCAN relaxed in our DFT code, in a cell that a learned potential had quenched. A defect's structure is a minimum from a search about one site. It needn't be the lowest there, nor its charge the stable one. The cell has one defect for about 100 O, and a uniform background cancels any charge. Its O are matched to the perfect film's by the least movement, which also names any vacant site, and a distance from the defect is from the nearest of that site and its H. r²SCAN and LAK are meta-GGAs, and HSE06 is a screened hybrid. A shift is a core electron's binding energy, as XPS sees it, less its element's mean in the perfect cell. An initial-state shift has no hole, and is that of the depth of r²SCAN's 1s level, for the metals too. A shift with the hole comes from the cost in total energy of taking an electron from one atom's O 1s, In 3d, Ga 2p or Zn 2p shell and out of the cell, while the valence electrons relax, without spin, and the atoms and the other core electrons are held. That cost less the 1s level's depth is set against its mean over eight O, or two atoms of that metal, drawn at random from the perfect cell, and the difference is added to the initial-state shift. A defect's cell is aligned with the perfect one on the levels of the half of the atoms that lie furthest from the defect. The atoms described are any hydroxyl's O, the nearest metal to any H on metal and, where electrons are trapped, the nearby metal or pair of metals whose spheres gain most s electrons in r²SCAN. Beside an H, those must also match the metals that hold the electrons in our DFT code. If that leaves no O or no metal, the most changed one is added, which is that within 4 Å whose 1s level the defect moves most, up or down. In, Ga and Zn count as bonded to O within 2.65, 2.35 and 2.5 Å, and to H within 2.45, 2.2 and 2.25, and H to O within 1.3.", "film's_making": "The film is modelled by 6 cubic, periodic and stoichiometric cells of 168 atoms, with no surface and no hydrogen of their own. A learned potential cooled each from a melt, at 10 K/ps from 1,900 to 700 K, at no pressure. 2 more of this film's cells were dropped for beginning to crystallise. r²SCAN relaxed the cells to zero pressure, though a cube keeps a shear stress of about 1 GPa, and aged them: it put a vacancy (neutral, and +2) or a proton at each O, or a hydride beside each metal atom, relaxed, undid that and relaxed again, and kept any form that was over 0.04 eV lower with no O–O or metal–metal bond. A wider search can still find lower ones. A sputtered or ALD film isn't made so, and its structure may differ.", "known_errors": "An initial-state shift can have the wrong sign beside a defect: in our first 450 or so defects, r²SCAN's hole added 0.4 to 1.0 eV at a hydroxyl, and took 0.3 to 1.0 eV from a metal with trapped electrons, 0.2 ± 0.1 from a hydride's metal and 0.1 ± 0.2 from an O beside a vacancy. Beside a charged defect that was alone, with no free carriers, the shifts would be roughly 0.2 eV higher for each positive charge and lower for each negative one, which can be 100% of them, and that isn't added. The few drawn atoms leave the zero of the shifts with a hole unsure by about 0.04 eV, or 8% of a shift of 0.5 eV. In five defects' cells, a cutoff of 600 eV or four k-points moved r²SCAN's shifts by at most 0.01 eV, or 2% of their mean size. Between gases, such shifts were within about 5% of those of PySCF with all electrons, though each metal had only two or three gases. No larger cell was tried, and no second code has repeated a film.", "lab_check": "Against hydroxyls' measured O 1s shifts in eight crystalline hydroxides and oxyhydroxides, r²SCAN's were 14% (0.16 eV) off on average, mostly too small, which passes our bar of 25%. LAK's and HSE06's were 12% off. In amorphous InGaZnO₄, ZnGa₂O₄ and ZnAl₂O₄, seven separations of O 1s from a metal's line, less the same in that metal's own oxide, were 92% (0.23 eV) off in r²SCAN, which misses that bar, though the sources themselves scatter by 0.1 to 0.3 eV. The shifts of metal–metal bonds in GaSe and InSe had the right sign and were 33% too small, but are too few for a test. No shift at a vacancy or a hydride was checked.", "series": "XPS shifts: added H atoms in amorphous In–Ga–Zn oxide (In:Ga:Zn = 5:1:3)", "cell": {"name": "cell 3, site 125", "atoms_with_no_defect": "In40 Ga8 Zn24 O96", "side_Å": 12.96, "film's_density_g/cm³": 6.31}, "charge": "−1", "hydrogen_is": "a hydroxyl", "atoms_within_4_Å_of_the_defect_or_described_below,_by_their_numbers_in_this_cell,_xyz_in_Å": "H 168: 0.00 0.00 0.00; O 167: -0.27 -0.31 0.93; O 88: 0.44 0.52 -1.35; Zn 50: 0.20 -2.30 0.69; In 38: 1.39 0.20 2.22; O 74: 1.94 -1.83 -0.34; In 34: -1.43 1.43 -1.82; In 15: 1.59 2.15 -0.52; In 22: -2.66 -0.25 0.79; O 125: -2.37 -0.54 -1.52; In 3: 1.57 -0.99 -2.23; O 159: 0.94 2.30 1.72; O 99: 2.86 0.70 0.74; In 32: -1.19 2.41 1.46; O 118: -1.97 -2.31 0.76; O 163: -0.46 3.03 -0.69; O 162: 1.32 -2.04 2.36; Ga 40: 3.67 -0.76 -0.10; In 24: -1.73 -2.16 -2.72; O 92: 0.06 0.02 3.92; O 121: 0.35 -2.65 -2.90", "about_this_form": ["In r²SCAN this form's highest filled level lies over the conduction edge or within 0.3 eV of it, so in a larger cell the band may take its electrons.", "Its H is bonded as at charge +1, and metals nearby trap the two further electrons. Except in Ga-rich films with no In, such forms nearly always lie over their site's form at +1 in HSE06, even with the Fermi level at the conduction edge."], "atoms": [{"line": "O 1s of atom 167", "is": "a hydroxyl's O", "neighbours_(and_how_many_O_each_metal_has)": "Zn at 2.06 Å (5 O), In at 2.17 Å (6 O), In at 2.39 Å (5 O); H at 1.015 Å", "from_the_defect_Å": 1.01, "in_the_perfect_film": "In at 2.02 Å (5 O), In at 2.03 Å (5 O), In at 2.15 Å (6 O)", "moved_from_there_Å": 2.06, "initial-state_shift_in_r²SCAN_eV": 0.06, "of_which_the_change_from_the_perfect_film_eV": 0.64, "shift_with_the_hole_eV": {"r²SCAN": 0.29, "LAK": 0.35, "HSE06": 0.21}}, {"line": "In 3d of atom 32", "is": "a metal with a share of the trapped electrons", "neighbours": "O at 2.15, 2.17, 2.19 and 2.36 Å; nearest metal In at 3.11 Å", "from_the_defect_Å": 3.06, "in_the_perfect_film": "O at 2.02, 2.09, 2.10, 2.13 and 2.36 Å; nearest metal Zn at 3.19 Å", "moved_from_there_Å": 0.29, "s_electrons_gained_in_r²SCAN": 0.1, "initial-state_shift_in_r²SCAN_eV": 0.21, "of_which_the_change_from_the_perfect_film_eV": 0.48, "shift_with_the_hole_eV": {"r²SCAN": -0.62, "LAK": -0.64, "HSE06": -0.71}}, {"line": "In 3d of atom 22", "is": "a metal with a share of the trapped electrons", "neighbours": "O at 2.17, 2.21, 2.30, 2.34 and 2.39 Å; nearest metal Zn at 3.11 Å", "from_the_defect_Å": 2.78, "in_the_perfect_film": "O at 2.03, 2.12, 2.18, 2.24 and 2.28 Å; nearest metal Zn at 3.00 Å", "moved_from_there_Å": 0.51, "s_electrons_gained_in_r²SCAN": 0.07, "initial-state_shift_in_r²SCAN_eV": 0.62, "of_which_the_change_from_the_perfect_film_eV": 0.33, "shift_with_the_hole_eV": {"r²SCAN": -0.11, "LAK": -0.11, "HSE06": -0.17}}], "other_atoms_within_4_Å": {"columns": "the atom (and its neighbours), its distance from the defect in Å, its initial-state shift in r²SCAN, and the change in that from the perfect film, in eV", "rows": ["O 88 (In3) 1.51 -0.13 0.40", "Zn 50 (5 O, was 4 O) 2.41 -0.06 -0.47", "In 38 (6 O, was 5 O) 2.63 -0.24 -0.39", "O 74 (InGaZn2) 2.69 -0.28 -0.19", "In 34 (5 O, was 6 O) 2.72 0.32 0.54", "In 15 (6 O) 2.73 0.14 0.23", "O 125 (In4) 2.87 0.46 0.26", "In 3 (5 O) 2.90 -0.12 0.07", "O 159 (In3Zn) 3.02 -0.31 -0.21", "O 99 (In3Ga) 3.04 0.13 -0.12", "O 118 (In2Zn2) 3.13 -0.20 -0.53", "O 163 (In4) 3.14 0.31 0.40", "O 162 (In2GaZn) 3.39 0.04 -0.34", "Ga 40 (5 O) 3.75 0.10 -0.11", "In 24 (5 O) 3.88 0.30 0.14", "O 92 (In3Zn, was In2Zn) 3.92 -0.24 0.05", "O 121 (In4) 3.94 0.56 0.04"]}, "initial-state_shifts_in_r²SCAN_of_the_cell's_95_O_other_than_a_hydroxyl's": {"mean_change_from_the_perfect_film_of_the_10_within_4_Å_eV": -0.02, "greatest_eV": {"here": 0.67, "at_the_same_sites_in_the_perfect_film": 0.79}, "number_over_+0.8_eV": {"here": 0, "at_the_same_sites_in_the_perfect_film": 0}}, "rough_addition_to_the_shifts_beside_the_defect_if_it_were_alone,_with_no_background_or_free_carriers,_as_a_point_charge_in_the_film's_calculated_static_permittivity_eV": -0.18, "mean_seconds_for_one_hole_on_16_vCPUs,_with_the_last_two_starting_from_r²SCAN's_orbitals": {"the start in PBEsol": 270, "r²SCAN": 507, "LAK": 547, "HSE06": 3108}, "run_times": ["r²SCAN ground state, with core levels and field gradients, in VASP, 2 runs (168 to 169 atoms): 543 to 647 s each on 16 vCPUs (Intel Xeon).", "single points with a core hole in r²SCAN, then LAK, then HSE06, in VASP, 3 runs (169 atoms): 3,242 to 5,080 s each on 16 vCPUs (AMD EPYC, Intel Xeon).", "LAK ground state, with core levels and field gradients, in VASP (169 atoms): 837 s on 16 vCPUs (AMD EPYC).", "HSE06 ground state, with core levels and field gradients, in VASP (169 atoms): 3,103 s on 16 vCPUs (AMD EPYC)."]}